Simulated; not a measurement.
{"formula": "Na2Al2O(BO3)2", "space_group": "P-31c", "property": "Bader charges", "method": {"name": "r²SCAN, with Bader's analysis of the density", "program": "our DFT code", "known_error": "In our tests on over 100 crystals, our DFT code's and VASP's mean charges of an element differed by 0.01 e in the median, and by about 0.3 e at most, in perchlorates, where our DFT code's match a calculation with all the electrons."}, "notes": ["A Bader charge is not an oxidation state: in a salt it's usually smaller, and in an alloy it also counts how the atoms share the space.", "Our own script averages the atoms' charges, and gives any maximum of the density on a bond between two like atoms of a non-metal or metalloid to those atoms.", "The remaining notes are on the crystal's structure and ground state.", "The gap in r²SCAN is typically 20 to 30% too narrow, by our tests."], "values": {"mean_charges_e": {"Na": 0.9, "Al": 2.57, "B": 2.42, "O": -1.69}, "mean_basin_volumes_Å3": {"Na": 9.1, "Al": 3.5, "B": 1.6, "O": 17.8}}, "structure": {"cell": {"a": 4.821, "c": 15.237}, "sites": [["Na", "2a", 0, 0, 0.25], ["Na", "2b", 0, 0, 0], ["Al", "4f", "1/3", "2/3", 0.1372], ["B", "4f", "1/3", "2/3", 0.6021], ["O", "2c", "1/3", "2/3", 0.25], ["O", "12i", 0.0394, 0.3923, 0.6022]], "relaxed_in": "r²SCAN", "starting_structure": "a measured one from the Crystallography Open Database"}, "ground_state": {"method": "r²SCAN", "program": "our DFT code", "energy_above_hull_meV_per_atom": 12, "magnetic_order": "none"}, "run_times": {"this_property": ["Our DFT code, r²SCAN single point with Bader charges (26 atoms, 147 k-points): 28 s on 4 vCPUs (AMD EPYC)."]}}